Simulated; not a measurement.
{"formula": "Eu5Cr2O12", "space_group": "C2/m", "property": "electric field gradients and quadrupole couplings", "method": {"name": "r²SCAN", "program": "dft", "known_error": "In our tests on 74 crystals, none a known magnet or with a U, 83 quadrupole couplings lay typically 10% from the measured ones, but small ones can be far off, and in four salts with nearly degenerate d orbitals Fe's Mössbauer splittings were mostly 1.6 to 3 times too large."}, "notes": ["The gradients are for atoms at rest. Vzz is the tensor's principal value of largest size. A coupling is the size of eQVzz/h, for the isotope's tabulated quadrupole moment Q (Stone, IAEA, INDC(NDS)-0833, 2021). A site's number counts its element's sites in the structure's order.", "Spin–orbit coupling is left out, which can move the gradients at and beside Eu. In our tests it moved some heavy elements' by next to nothing, and Bi's in Bi₂Se₃ by over half.", "The gradients are those of the magnetic state, whose order, uneven filling of the orbitals or slight distortion can give a site a gradient or an asymmetry that the structure's symmetry forbids. Where it makes a site's atoms differ, the largest is given. An NQR line leaves out the hyperfine field of that order, which would split it.", "The remaining notes are on the crystal's structure and ground state.", "r²SCAN can make the volume of a compound of divalent Eu 5% too small. It also binds trivalent Eu too weakly, by about 0.6 eV for each Eu atom beyond its usual error, in our test against measurement.", "r²SCAN can give a metal moments that are too large, or that the real one lacks, and can choose the wrong order."], "caution": "Some of these results are doubtful; see the notes after them.", "structure": {"cell": {"a": 12.355, "b": 5.803, "c": 7.398, "beta": 107.33}, "sites": [["Eu", "2a", 0, 0, 0], ["Eu", "4i", 0.3102, 0, 0.1449], ["Eu", "4i", 0.311, 0, 0.6669], ["Cr", "4h", 0, 0.2403, 0.5], ["O", "4i", 0.0007, 0, 0.6691], ["O", "4i", 0.4998, 0, 0.6754], ["O", "8j", 0.1541, 0.2488, 0.0783], ["O", "8j", 0.1548, 0.261, 0.5763]], "relaxed_in": "r²SCAN", "starting_structure": "a guess, made by putting other elements into another crystal's structure, and relaxing or resizing it with learned potentials"}, "values": {"sites": {"Eu1": {"Vzz_1e21_V_per_m2": null}, "Eu2": {"Vzz_1e21_V_per_m2": null}, "Eu3": {"Vzz_1e21_V_per_m2": null}, "Cr": {"Vzz_1e21_V_per_m2": 1.02, "asymmetry": 0.39, "isotope": "53Cr", "quadrupole_coupling_size_MHz": 3.72, "highest_NQR_line_MHz": 1.9}, "O1": {"Vzz_1e21_V_per_m2": 2.21, "asymmetry": 0.94, "Vzz_axis": "along b", "isotope": "17O", "quadrupole_coupling_size_MHz": 1.37, "highest_NQR_line_MHz": 0.366}, "O2": {"Vzz_1e21_V_per_m2": 4.54, "asymmetry": 0.81, "Vzz_axis": "along b", "isotope": "17O", "quadrupole_coupling_size_MHz": 2.81, "highest_NQR_line_MHz": 0.767}, "O3": {"Vzz_1e21_V_per_m2": 1.56, "asymmetry": 0.55, "Vzz_axis": "towards a neighbouring Eu", "isotope": "17O", "quadrupole_coupling_size_MHz": 0.965, "highest_NQR_line_MHz": 0.275}, "O4": {"Vzz_1e21_V_per_m2": 1.95, "asymmetry": 0.46, "Vzz_axis": "towards a neighbouring Cr", "isotope": "17O", "quadrupole_coupling_size_MHz": 1.21, "highest_NQR_line_MHz": 0.349}}}, "ground_state": {"method": "r²SCAN", "program": "dft", "energy_above_hull_meV_per_atom": 36, "magnetic_order": "ferromagnetic"}, "notes_on_the_results": {"notes": ["In 10²¹ V/m², Vzz comes out as −14.3 (asymmetry 0.48) at Eu1, −5.49 (asymmetry 0.34) at Eu2 and +3.31 (asymmetry 0.58) at Eu3. That isn't given as a value, since the f shell isn't half full, and this calculation can't be relied on for which of its orbitals are filled.", "By Löwdin's projections, O1's p orbital along the axis of Vzz holds 1.59 electrons, and the two across it 1.62 each on average; O2's p orbital along the axis of Vzz holds 1.59 electrons, and the two across it 1.67 each on average; O4's p orbital along the axis of Vzz holds 1.59 electrons, and the two across it 1.63 each on average. These counts move charge from anions to cations, so they compare only between sites with like neighbours, and to about 0.03 electron. In our tests an imbalance of under 0.2 electron followed the gradient poorly.", "At Cr, a coarser mesh of k-points may change the gradient by up to a quarter, or by 0.04 × 10²¹ V/m² where it is small.", "Where the asymmetry is near 1, Vzz's sign and axis say little.", "The remaining notes are on the crystal's structure and ground state.", "Its Eu has a moment of about 6 μB, which marks it as trivalent, or nearly so. The real trivalent ion has no moment in its ground state, since its orbital moment, which is left out here, cancels its spin. r²SCAN also puts its one empty majority-spin 4f level at or just above the Fermi level, which closes any real gap or makes it far too narrow.", "r²SCAN puts europium's filled 4f states too high, which often closes a gap, and then makes its magnetic order unreliable. In that functional the crystal's electrons nearly fill whole bands, so the real one may well be a semiconductor."]}, "run_times": {"this_property": ["r²SCAN single point with electric field gradients, 2 runs (19 atoms, spin-polarised): 1.7 min (405 k-points) and 11 min (784 k-points) on 16 vCPUs.", "r²SCAN single point (19 atoms, 400 k-points, spin-polarised): 6.5 min on 16 vCPUs (Intel Xeon).", "Together these used 5.1 vCPU-hours."]}}